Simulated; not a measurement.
{"formula": "Ce2Sb", "space_group": "I4/mmm", "property": "a calculation that gave no result", "of": {"calculation": "magnetocrystalline anisotropy", "settings": {"functional": "r2SCAN", "self-consistent": false}}, "method": {"name": "magnetocrystalline anisotropy, for the crystal as relaxed in r²SCAN+rVV10", "program": "dft"}, "notes": ["The remaining notes are on the crystal's structure and ground state.", "r²SCAN leaves the 4f electron of trivalent Ce at the Fermi level, which can make an insulator a metal. A partly filled 4f shell has several states in r²SCAN, and a calculation can end in one that is up to 0.1 eV per atom above the lowest.", "r²SCAN+rVV10 can give a metal moments that are too large, or that the real one lacks, and can choose the wrong order."], "caution": "The crystal's structure or ground state is in some doubt; see the notes after the results.", "structure": {"cell": {"a": 4.482, "c": 18.111}, "sites": [["Ce", "4c", 0, 0.5, 0], ["Ce", "4e", 0, 0, 0.18], ["Sb", "4e", 0, 0, 0.3637]], "relaxed_in": "r²SCAN+rVV10", "starting_structure": "a measured one from the Crystallography Open Database"}, "ground_state": {"method": "r²SCAN+rVV10", "program": "dft", "energy_above_hull_meV_per_atom": 0, "magnetic_order": "ferrimagnetic"}, "notes_on_the_results": {"notes": ["The anisotropy is not settled, since the spins' response to spin–orbit coupling could not be solved.", "The remaining notes are on the crystal's structure and ground state.", "A further run with spin–orbit coupling ended with markedly other moments than the ground state's, which may or may not be the coupling's doing."]}, "run_times": {"this_calculation": ["r²SCAN single point with force-theorem magnetic anisotropy, stopped by an error (6 atoms, 243 k-points, spin-polarised): 54 s on 16 vCPUs (AMD EPYC)."]}}